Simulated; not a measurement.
{"formula": "Hf2MoB6", "space_group": "P6/mmm", "property": "relaxed structure and formation energy", "method": {"name": "r²SCAN", "program": "dft", "known_error": "On alloys and other crystals with few anions or none in our tests, it missed measured formation enthalpies by 0.05 eV per atom and volumes by 1.5% on average. Its competing phases and elements may have used any of our builds. Put on one zero, their energies agreed within 0.13 meV per atom in nine of ten, but about one magnetic run in fifty ended in another state."}, "notes": ["A learned potential took the relaxation's first steps, and DFT finished it. No distortion of lower symmetry was looked for, except any that an order of spins or orbitals brings, so the crystal may be unstable against one.", "The values with spin–orbit coupling rest on a further run, with no atom moved and the spins started along c. All the others leave it out.", "The hull is built from a list of measured and predicted phases of these elements, in the same method. Most of those were relaxed by a learned potential and then loosely by DFT, which in a few left the potential's cell as it was.", "In our tests the cohesive energies of 22 transition metals missed by 0.4 eV per atom on average, and a compound carries its elements' errors in proportion.", "The states at the Fermi level are averaged over about 0.1 eV.", "The formation energy is relative to hcp Hf, bcc Mo and α-rhombohedral B.", "Our list of phases has no other structure of this formula, so none was compared.", "r²SCAN can give a metal moments that are too large, or that the real one lacks, and can choose the wrong order."], "caution": "Some of these results are doubtful; see the notes after them.", "structure": {"cell": {"a": 5.352, "c": 3.446}, "sites": [["Hf", "2c", "1/3", "2/3", 0], ["Mo", "1a", 0, 0, 0], ["B", "6k", 0.3305, 0, 0.5]], "relaxed_in": "r²SCAN", "before_relaxation": {"source": "a calculated one from the Alexandria database", "space_group": "P6/mmm", "cell": {"a": 5.369, "c": 3.457}, "sites": [["Hf", "2c", "1/3", "2/3", 0], ["Mo", "1a", 0, 0, 0], ["B", "6k", 0.3303, 0, 0.5]]}}, "values": {"formation_energy_eV_per_atom": -0.792, "energy_above_hull_meV_per_atom": 71, "cohesive_energy_eV_per_atom": 6.96, "band_gap_eV": 0.0, "states_at_fermi_level_per_eV_per_atom": 0.28, "unenhanced_sommerfeld_coefficient_mJ_per_K2_per_mol_of_atoms": 0.66, "density_g_per_cm3": 10.06, "volume_Å3_per_atom": 9.5, "magnetic_order": "ferromagnetic", "kind_of_order_is_decided_in_this_method": false, "net_moment_μB_per_formula_unit": 0.62, "formation_energy_with_spin_orbit_eV_per_atom": -0.792, "band_gap_with_spin_orbit_eV": 0.0, "states_at_fermi_level_with_spin_orbit_per_eV_per_atom": 0.28, "dimensions_of_bonding": 3, "is_polar": false, "nearest_neighbours_Å": {"B–B": 1.77, "Mo–B": 2.47, "Hf–B": 2.49}, "neighbours": {"Hf": "12 B at 2.49 Å, 5 Hf (3 at 3.09 and 2 at 3.45 Å) and 3 Mo at 3.09 Å", "Mo": "12 B at 2.47 Å and 6 Hf at 3.09 Å", "B": "3 B (2 at 1.77 and 1 at 1.81 Å), 2 Mo at 2.47 Å and 4 Hf at 2.49 Å"}, "shortest_distances_of_other_pairs_Å": {"Mo–Mo": 3.45}, "lowest_mixture_of_other_formulas": [{"formula": "HfB2", "space_group": "P6/mmm", "share_of_atoms": 0.667, "formation_energy_eV_per_atom": -1.07, "structure_is_from": "the Materials Project"}, {"formula": "MoB2", "space_group": "R-3m", "share_of_atoms": 0.333, "formation_energy_eV_per_atom": -0.449, "structure_is_from": "the Materials Project"}], "energy_above_that_mixture_meV_per_atom": 71}, "notes_on_the_results": {"notes": ["The magnetic order is undecided, since the lowest states are too close to rank with confidence."]}, "run_times": {"relaxation_and_ground_state": ["The learned potential PET-MAD, first guess at the structure, which DFT may not use (9 atoms): 13 s on 4 vCPUs (AMD EPYC).", "r²SCAN single point, 7 runs (9 atoms): from 6 s (490 k-points, light settings) to 16 s (1,134 k-points, spin-polarised) on 4 vCPUs (AMD EPYC), summing to 61 s.", "r²SCAN single point, 3 runs (spin-polarised): from 12 s (18 atoms, 240 k-points, light settings) to 19 s (18 atoms, 700 k-points) on 16 vCPUs (AMD EPYC), summing to 47 s.", "r²SCAN relaxation, 5 runs (spin-polarised): from 7 s (9 atoms, 1,400 k-points, 4 steps) to 28 s (18 atoms, 700 k-points, 4 steps) on 16 vCPUs (AMD EPYC), summing to 66 s.", "r²SCAN single point (18 atoms, 245 k-points, spin-polarised, light settings): 19 s on 4 vCPUs (AMD EPYC).", "r²SCAN single point (18 atoms, 240 k-points, spin-polarised, light settings): 33 s on 16 vCPUs (AMD EPYC).", "r²SCAN single point with band energies (9 atoms, 1,400 k-points, bands at 204 k-points, spin-polarised): 10 s on 16 vCPUs (AMD EPYC).", "r²SCAN single point with density of states (9 atoms, 324 k-points, 2,592-point k-mesh for the density of states, spin-polarised): 13 s on 16 vCPUs (AMD EPYC).", "r²SCAN+SOC single point with density of states (9 atoms, 324 k-points, 2,592-point k-mesh for the density of states): 22 s on 16 vCPUs (AMD EPYC).", "Together these used 57 vCPU-minutes."]}}